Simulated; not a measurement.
{"series": "The resistance of grain boundaries in TiN (rock salt): symmetric tilt about [-111]", "what_changes": "the tilt angle, which is 0° on (110). A member keeps its usual name, which may be another description of the same boundary.", "about": "These values are gathered from the members' own records, and the series may have further members that aren't given here. A pair of members is compared in the methods that have both. The methods disagree on it if two put it in opposite orders, each by more than any stated margin, and it's otherwise too close to tell if one is within that margin. Signs are counted likewise. A percentage is null where the mean size is within the margin. Agreement between methods doesn't show that they're right.", "quantities": [{"quantity": "the specific resistance at 300 K, in fΩ m²", "methods_and_checks": ["Landauer transmission from plane-wave DFT, in r²SCAN, PBEsol and LAK (the meta-GGA of Lebeda, Aschebrock and Kümmel), across one flat, ordered boundary that r²SCAN relaxed from potentials' proposals. The resistance leaves out the perfect crystals' ballistic one. We found no usable measurement of the resistance of a boundary or fault in such a compound. On elemental metals' clean boundaries this method missed its lab check, as in earlier studies, since real polycrystals resisted up to several times as much."], "members": [{"member": "Σ31 (651)[-111] symmetric tilt boundary, at 17.9°", "note": "In r²SCAN: a crystal's potential in the slab strays from its bulk's by over 0.15 eV somewhere, so the slab may be too short. In the transmission's longer slab r²SCAN leaves a force of 0.23 eV/Å on a relaxed atom.", "r²SCAN": 0.684, "PBEsol": 0.681, "LAK": 0.682}, {"member": "Σ21 (541)[-111] symmetric tilt boundary, at 21.8°", "note": "In the transmission's longer slab r²SCAN leaves a force of 0.21 eV/Å on a relaxed atom.", "r²SCAN": 0.797, "PBEsol": 0.788, "LAK": 0.797}, {"member": "Σ13 (431)[-111] symmetric tilt boundary, at 27.8°", "note": "In the transmission's longer slab r²SCAN leaves a force of 0.16 eV/Å on a relaxed atom.", "r²SCAN": 0.942, "PBEsol": 0.939, "LAK": 0.938}, {"member": "Σ7 (321)[-111] symmetric tilt boundary, at 38.2°", "note": "In the transmission's longer slab r²SCAN leaves a force of 0.16 eV/Å on a relaxed atom.", "r²SCAN": 1.05, "PBEsol": 1.04, "LAK": 1.06}, {"member": "Σ19 (532)[-111] symmetric tilt boundary, at 46.8°", "note": "In the transmission's longer slab r²SCAN leaves a force of 0.11 eV/Å on a relaxed atom.", "r²SCAN": 1.28, "PBEsol": 1.27, "LAK": 1.28}, {"member": "Σ3 (112)[1-10] symmetric tilt boundary, at 60.0°", "r²SCAN": 1.27, "PBEsol": 1.27, "LAK": 1.28}], "agreement": {"margin": 0.02, "all methods": {"on_each_member's_sign": {"agree": 6, "disagree": 0}, "on_each_pair's_order": {"agree": 14, "disagree": 0, "too_close_to_tell": 1}}, "PBEsol against r²SCAN": {"on_each_member's_sign": {"agree": 6, "disagree": 0}, "on_each_pair's_order": {"agree": 14, "disagree": 0, "too_close_to_tell": 1}, "mean_difference": -0.00583, "mean_absolute_difference_as_percent_of_the_mean_size": 0.6, "mean_absolute_difference_in_changes_between_members_as_percent_of_their_mean_size": 1.7}, "LAK against r²SCAN": {"on_each_member's_sign": {"agree": 6, "disagree": 0}, "on_each_pair's_order": {"agree": 14, "disagree": 0, "too_close_to_tell": 1}, "mean_difference": 0.00233, "mean_absolute_difference_as_percent_of_the_mean_size": 0.4, "mean_absolute_difference_in_changes_between_members_as_percent_of_their_mean_size": 2.4}}}]}